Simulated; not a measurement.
{"formula": "GeSb4Se7", "space_group": "P-3m1", "property": "Seebeck coefficient against doping and temperature", "of": {"carriers": "holes"}, "method": {"name": "Boltzmann equation at a constant relaxation time, on HSE06's bands with spin–orbit coupling, as our own script fitted them to its levels and r²SCAN's", "program": "The DFT code and BoltzTraP2 26.3.1", "known_error": "In our tests on 16 doped crystals with gaps under 1 eV in r²SCAN, it missed 66 measured coefficients by 20 μV/K in the median, and nine in ten by under 70."}, "notes": ["BoltzTraP2 interpolated the bands from 53 k-points that symmetry leaves distinct, and misses further points near the edges by about 12 meV.", "The undoped values hang on the gap, and the coefficient above all on the assumption that electrons and holes have the same relaxation time. At 300 K they hold only for a perfect crystal, since a real one's defects can outnumber so few carriers.", "Each mass is that of one parabolic band with as many holes and the same conductivity or Seebeck coefficient. Those are of the holes alone, and count the undoped crystal's own among them.", "The values without an axis are for grains of all orientations side by side.", "While one sign of carrier conducts, the coefficient depends on how the relaxation time changes with energy, and not on its length. The second set of values has scattering in proportion to the density of states, which in doped crystals missed measurements by more, nearly always falling short, and sometimes had the wrong sign.", "Doping only moves the Fermi level in the static crystal's bands, which is crude at 10²¹ per cm³. Phonon drag and polarons are left out, and whether the crystal can be so doped or so heated isn't calculated.", "The remaining notes are on the crystal's structure and ground state.", "The ground state's two gaps alone don't show whether spin–orbit coupling has inverted the bands."], "caution": "Some of these results are doubtful; see the notes after them.", "values": {"seebeck_coefficient_microvolt_per_K": null}, "structure": {"cell": {"a": 4.017, "c": 22.573}, "sites": [["Ge", "1a", 0, 0, 0], ["Sb", "2d", "1/3", "2/3", 0.1544], ["Sb", "2d", "1/3", "2/3", 0.4166], ["Se", "1b", 0, 0, 0.5], ["Se", "2c", 0, 0, 0.2228], ["Se", "2d", "1/3", "2/3", 0.6521], ["Se", "2d", "1/3", "2/3", 0.9298]], "relaxed_in": "r²SCAN+rVV10", "starting_structure": "a calculated one from the Alexandria database"}, "ground_state": {"method": "r²SCAN+rVV10", "program": "dft", "energy_above_hull_meV_per_atom": 25, "magnetic_order": "none"}, "notes_on_the_results": {"notes": ["The interpolation misses further points near the edges by about 12 meV, which is more than our check allows. So the figures are only a guide, and aren't counted as this crystal's values.", "The bands are r²SCAN's, corrected by a fit to HSE06's own levels at 34 k-points. Near the edges the fit misses a point that is left out of it by about 5 meV, on average.", "The bands have a gap of 0.26 eV, against a gap of 0.15 eV in r²SCAN with spin–orbit coupling. HSE06 was made self-consistent on a thin k-mesh, which can widen a narrow gap by about 0.05 eV.", "Within 0.3 eV of their top, the valence bands have maxima at A (one valley) and at a point near k = (0.29, 0, 0.21) (6 valleys, 0.27 eV lower). Here k is in the reciprocal axes of the conventional cell. Valleys with a barrier of under 15 meV between them count as one.", "The undoped crystal's own electrons and holes change the coefficient by 10 μV/K or more up to 10¹⁸ per cm³ at 600 K and up to 10¹⁹ at 900 K, and the second set's often at heavier doping and lower temperature too. Those values hang on the gap, and on giving electrons and holes the same relaxation time.", "The highest power factor is sought among the dopings of 10¹⁷ to 10²¹ per cm³ that give the coefficient the carriers' own sign, and leave the Fermi level within 0.5 eV of the gap. At 300 K its coefficient is under 100 μV/K in size, so the carriers' own conduction of heat would leave a poor thermoelectric.", "The remaining notes are on the crystal's structure and ground state.", "In r²SCAN+rVV10, a gap as narrow as this crystal's is often half the real one, or less."]}, "run_times": {"this_property": ["r²SCAN single point, 2 runs (12 atoms): 6 s (36 k-points) and 10 s (162 k-points) on 4 vCPUs (AMD EPYC).", "r²SCAN single point with band energies (12 atoms, 144 k-points, bands at 71 k-points): 12 s on 16 vCPUs (AMD EPYC).", "r²SCAN single point with band energies, 2 runs (12 atoms, 144 k-points): 10 s (bands at 3 k-points) and 12 s (bands at 20 k-points) on 4 vCPUs (AMD EPYC).", "r²SCAN+SOC single point with band energies, 4 runs (12 atoms, 98 k-points): from 16 s (bands at 10 k-points) to 33 s (bands at 47 k-points) on 16 vCPUs (AMD EPYC), summing to 94 s.", "Gaussian-process model of a hybrid's correction to the bands, 3 runs: 1 to 2 s each on 4 vCPUs (AMD EPYC), summing to 5 s.", "HSE06+SOC single point with band energies, 4 runs (12 atoms, 16 k-points, light settings): from 85 s (bands at 6 k-points) to 2.2 min (bands at 9 k-points) on 32 vCPUs (AMD EPYC), summing to 6.8 min.", "BoltzTraP2, band interpolation and Boltzmann transport (12 atoms, 11 bands, 53 irreducible k-points): 5 s on 4 vCPUs (AMD EPYC).", "BoltzTraP2, band interpolation and search for valleys (12 atoms, 11 bands, 53 irreducible k-points): 3 s on 4 vCPUs (AMD EPYC).", "Together these used 4.2 vCPU-hours."]}}